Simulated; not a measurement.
{"material": "amorphous La₃₃Ta₂₉Ti₂₀Ge₁₈ oxide", "nominal_atomic_percent": {"Ge": 6.04, "La": 11.07, "O": 66.44, "Ta": 9.73, "Ti": 6.71}, "how_its_cells_were_made": "The learned potential PET-MAD-S 1.6 cooled 6 melts of about 99 atoms (starting temperature 3900 to 4300 K) at 85 to 96 K/ps, with its pressure corrected to DFT's, to 45% of their starting temperature, and then to 300 K in a few ps. VASP, in r²SCAN+rVV10 without spin, then relaxed each glass's atoms and volume at 0 K. Springs kept the hot anions from pairing. So fast a quench leaves more disorder than a real glass has, and the composition may really crystallise or unmix.", "cell": "Number 2 of 6. One cell's values scatter about the glass's.", "atoms_in_the_cell": {"Ge": 6, "La": 10, "O": 64, "Ta": 10, "Ti": 6}, "structure": {"method": "A learned potential's quench, last relaxed in r²SCAN+rVV10 by our DFT code.", "cubic_cell_side_angstrom": 10.887, "positions_angstrom": {"Ge": [[8.83, 7.35, 8.99], [3.32, 4.17, 6.46], [7.22, 6.05, 4.99], [7.96, 1.97, 10.08], [9.16, 4.47, 9.98], [3.33, 8.85, 5.79]], "La": [[1.63, 3.37, 10.12], [7.34, 0.19, 2.2], [10.73, 5.14, 3.92], [5.83, 0.44, 6.59], [3.93, 8.8, 2.38], [6.79, 4.16, 7.65], [9.89, 8.48, 5.76], [0.99, 6.86, 0.58], [5.53, 5.13, 1.01], [10.13, 1.56, 7.19]], "O": [[9.9, 3.22, 5.46], [2.01, 7.34, 9.06], [6.27, 9.89, 8.46], [8.43, 8.26, 7.54], [2.68, 10.88, 2.06], [5.21, 5.15, 9.03], [7.69, 3.8, 10.74], [7.34, 4.32, 4.97], [10.61, 7.5, 8.22], [2.97, 1.4, 10.55], [8.86, 6.6, 4.82], [0.38, 6.42, 5.79], [4.75, 7.94, 8.33], [1.02, 1.51, 8.62], [9.29, 3.49, 2.9], [1.58, 1.11, 5.88], [6.65, 1.12, 0.19], [3.54, 10.37, 6.78], [0.55, 0.78, 0.72], [7.81, 1.82, 6.21], [9.4, 7.6, 10.63], [9.19, 9.85, 1.14], [9.03, 1.09, 3.59], [6.17, 7.0, 3.98], [4.37, 1.31, 8.29], [3.09, 5.73, 7.36], [4.01, 6.56, 2.11], [1.65, 5.9, 2.76], [4.54, 10.36, 10.75], [2.85, 5.37, 10.51], [8.84, 0.47, 9.38], [0.63, 4.69, 8.17], [8.06, 8.85, 3.22], [3.58, 2.16, 3.0], [5.18, 8.75, 5.92], [0.4, 9.6, 10.19], [4.99, 3.8, 6.07], [9.24, 2.97, 9.0], [7.02, 7.57, 9.31], [1.89, 8.32, 6.73], [7.49, 6.37, 1.5], [10.6, 4.93, 10.74], [6.65, 6.42, 6.63], [2.71, 3.03, 7.6], [5.65, 10.07, 3.54], [3.34, 7.41, 4.58], [2.38, 8.76, 0.66], [6.47, 2.11, 3.73], [4.0, 1.53, 5.29], [6.58, 2.09, 8.86], [9.14, 1.63, 0.72], [4.68, 7.39, 10.74], [10.14, 7.16, 2.29], [10.86, 10.08, 7.34], [4.75, 4.52, 3.31], [6.77, 8.98, 0.74], [2.82, 9.88, 4.35], [4.77, 3.12, 10.87], [7.47, 9.47, 5.82], [2.52, 4.45, 4.94], [0.78, 1.35, 3.45], [0.75, 3.34, 1.61], [2.39, 10.31, 8.96], [8.63, 5.58, 8.71]], "Ta": [[8.34, 2.64, 4.54], [10.47, 2.09, 2.15], [8.57, 7.84, 1.56], [3.86, 6.42, 9.21], [2.14, 10.61, 0.21], [2.56, 1.01, 7.53], [5.71, 8.89, 10.08], [4.95, 1.48, 10.13], [1.11, 6.29, 7.5], [2.55, 0.89, 4.0]], "Ti": [[6.47, 8.23, 7.38], [3.27, 5.84, 3.61], [6.58, 8.79, 4.38], [1.1, 9.14, 8.4], [4.84, 2.89, 4.13], [9.95, 10.78, 10.74]]}}, "density": {"method": "The volume that VASP's r²SCAN+rVV10 gave after the learned potential's quench.", "known_error": "It was 4% from the measured density (root mean square) in 45 oxide glasses and dense films.", "g_per_cm3": 6.36}, "thermal_conductivity": {"method": "Calculated by the harmonic theory of Allen and Feldman, in r²SCAN+rVV10 without spin, by our plane-wave PAW DFT code. That relaxed the cell's atoms again at its volume, to 0.003 eV/Å, and found its force constants by perturbation theory, at 500 eV and Γ. They were interpolated to 4×4×4 wavevectors, with the long-ranged forces of the Born charges. A mode's diffusivity sums its couplings to the others by the heat flux, and we gave that sum's delta function a Gaussian's standard deviation of 1.1 meV, which is four spacings of the lower half of the modes. The modes have Bose–Einstein statistics, and the structure is frozen at every temperature. Anharmonicity, the long free paths of sound waves, any electrons' heat and a film's interfaces are left out.", "known_error": "It usually reads low, and it failed its check on films. For about 55 bulk oxide glasses at room temperature, it gave a median 0.8 of the measured value, and 0.65 to 1.1 for eight in ten. About a quarter of those were measured as diffusivities, which we multiplied by our own heat capacities. For 19 oxide and nitride films the median was 0.8 too, but that range was 0.5 to 1.6, and it predicted the changes between one laboratory's films no better than assuming none. In–Zn and In–Ga–Zn oxides read 0.45 to 0.75, and no oxide of Hf or Zr could be checked. Other temperatures are nearly unchecked, and the cold values can be much lower still, as Si₃N₄'s was at 100 K.", "at_300_k_w_per_m_k": 0.76, "along_x_y_and_z_at_300_k_w_per_m_k": [0.78, 0.795, 0.705], "by_temperature_w_per_m_k": {"100 K": 0.384, "150 K": 0.525, "200 K": 0.629, "250 K": 0.705, "300 K": 0.76, "400 K": 0.83, "500 K": 0.87, "600 K": 0.894}}, "dielectric_response": {"method": "Perturbation theory in r²SCAN+rVV10 by our DFT code, on a shifted 2×2×2 mesh, with the ions' part from the harmonic modes at Γ. One soft mode can dominate that part in a cell.", "known_error": "These weren't themselves checked against measurements. In 356 oxide cells both constants were a median 2% above those of a method in VASP, whose static constant erred by about 25% against measured oxides. That one was 1.6 to 1.8 times too high for five of nine films with much La or Zr, and only 0.4 to 0.6 of the four highest measured constants, those of Nb₂O₅, SrTa₂O₆, LaLuO₃ and a bismuth borate.", "electronic_dielectric_constant": 4.28, "static_dielectric_constant": 19.9, "mean_born_charges_e": {"Ge": 3.82, "La": 4.41, "O": -2.38, "Ta": 5.83, "Ti": 4.49}}, "run_times": ["r²SCAN+rVV10 relaxation, perturbation theory with a field and Allen–Feldman sums in our DFT code (96 atoms): 630 s on 16 vCPUs (AMD EPYC)."]}